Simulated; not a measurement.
{"formula": "Y6ZnGe2S14", "space_group": "P3", "property": "dielectric response", "method": {"name": "r²SCAN perturbation theory, at 0 K", "program": "dft", "known_error": "In our tests against measurements, in r²SCAN, electronic permittivities of main-group and closed-shell compounds were typically 4% too high (65 crystals), and static ones under 20 were 4% off (85, mostly measured at room temperature)."}, "notes": ["The indices and the reflectance, at normal incidence, hold well below the gap and above the vibrations, and the polarisability is by Clausius and Mossotti's relation. A single permittivity is a mean over directions, and the single index and the reflectance follow from the mean electronic permittivity. The principal indices are listed lowest first, and the birefringence is their spread.", "Tensors have x along a and y in the plane of a and b, and a Born tensor is that of the atom at its site's listed position, with a row for each direction of the field. An element's sites are numbered in the structure's order.", "The listed frequencies are harmonic, at Γ and transverse, with each degenerate set given once. Stability away from Γ wasn't calculated.", "The static permittivity is for a cell that keeps its shape, so it leaves out any part from a piezoelectric strain.", "The remaining notes are on the crystal's structure and ground state.", "The gap in r²SCAN is typically 20 to 30% too narrow, by our tests."], "caution": "Some of these results are doubtful; see the notes after them.", "structure": {"cell": {"a": 9.746, "c": 5.917}, "sites": [["Y", "3d", 0.1428, 0.3592, 0], ["Y", "3d", 0.3591, 0.2178, 0.5086], ["Zn", "1a", 0, 0, 0.2921], ["Ge", "1b", "1/3", "2/3", 0.4222], ["Ge", "1c", "2/3", "1/3", 0.9335], ["S", "1b", "1/3", "2/3", 0.7943], ["S", "1c", "2/3", "1/3", 0.3043], ["S", "3d", 0.1015, 0.251, 0.5592], ["S", "3d", 0.0963, 0.5727, 0.2647], ["S", "3d", 0.2483, 0.1457, 0.0785], ["S", "3d", 0.5227, 0.0965, 0.7744]], "relaxed_in": "r²SCAN", "starting_structure": "a calculated one from the Materials Project"}, "values": {"static_permittivity": 16.7, "electronic_permittivity": 6.79, "ionic_permittivity": 9.95, "refractive_index": 2.61, "principal_refractive_indices": [2.591, 2.591, 2.633], "birefringence": 0.042, "reflectance_below_the_gap": 0.198, "electronic_polarisability_Å3_per_formula_unit": 76.5, "static_permittivity_tensor": [[15.4, 0, 0], [0, 15.4, 0], [0, 0, 19.5]], "electronic_permittivity_tensor": [[6.71, 0, 0], [0, 6.71, 0], [0, 0, 6.93]], "born_charges_e": [{"site": "Y1", "mean": 4.01, "tensor": [[3.47, -0.06, 0.2], [0.05, 4.53, 0.44], [0.11, -0.31, 4.03]]}, {"site": "Y2", "mean": 3.96, "tensor": [[4.35, 0.36, 0.55], [0.51, 3.88, 0.04], [0.17, -0.06, 3.66]]}, {"site": "Zn", "mean": 2.43, "tensor": [[2.43, -0.05, 0], [0.05, 2.43, 0], [0, 0, 2.41]]}, {"site": "Ge1", "mean": 2.92, "tensor": [[2.74, 0.14, 0], [-0.14, 2.74, 0], [0, 0, 3.29]]}, {"site": "Ge2", "mean": 2.96, "tensor": [[2.77, 0.13, 0], [-0.13, 2.77, 0], [0, 0, 3.34]]}, {"site": "S1", "mean": -2.14, "tensor": [[-1.93, -0.06, 0], [0.06, -1.93, 0], [0, 0, -2.57]]}, {"site": "S2", "mean": -2.08, "tensor": [[-1.9, -0.05, 0], [0.05, -1.9, 0], [0, 0, -2.44]]}, {"site": "S3", "mean": -2.69, "tensor": [[-3.22, -0.06, 0.21], [-0.24, -1.98, -0.71], [0.09, -0.57, -2.89]]}, {"site": "S4", "mean": -2.04, "tensor": [[-2.32, 0.08, 0.09], [0.15, -2.02, -0.12], [0.29, -0.06, -1.76]]}, {"site": "S5", "mean": -2.5, "tensor": [[-2.3, 0.56, 0.09], [0.46, -2.64, -0.05], [0.1, 0.01, -2.57]]}, {"site": "S6", "mean": -2.11, "tensor": [[-2.3, -0.2, 0.14], [-0.16, -2.2, 0.04], [0.21, 0.19, -1.81]]}], "infrared_active_frequencies_cm-1": [56, 60, 83, 96, 101, 105, 108, 110, 120, 124, 131, 142, 144, 156, 157, 162, 183, 193, 193, 196, 199, 205, 210, 216, 216, 227, 230, 243, 250, 260, 260, 266, 267, 274, 280, 298, 304, 310, 369, 370, 387, 401, 420, 422], "permittivity_that_each_adds": [0.2, 0.47, 0.18, 0.2, 0.04, 0.04, 0.03, 0.04, 0.26, 0.02, 0.0, 0.16, 0.98, 2.2, 0.05, 0.13, 0.14, 0.05, 0.01, 0.01, 1.15, 0.93, 0.01, 0.18, 0.22, 0.01, 0.01, 0.21, 0.3, 0.05, 0.0, 0.21, 0.57, 0.28, 0.04, 0.0, 0.05, 0.28, 0.01, 0.01, 0.15, 0.01, 0.04, 0.05], "other_optical_frequencies_cm-1": [], "highest_polar_longitudinal_frequency_cm-1": 434}, "ground_state": {"method": "r²SCAN", "program": "dft", "energy_above_hull_meV_per_atom": 11, "magnetic_order": "none"}, "notes_on_the_results": {"notes": ["The k-mesh may be coarse for the vibrations. It wasn't refined further, since a small error in their forces would change the static permittivity by under 4%.", "Of the 9.95 that the ions add to the mean permittivity, 2.20 comes from the vibration at 156 cm⁻¹ (kinetic energy 45% S, 45% Y and 10% Ge), 1.15 from that at 199 cm⁻¹ (79% S and 19% Y) and 0.98 from that at 144 cm⁻¹ (73% S and 22% Y). The lowest vibration that adds 0.1 or more is at 56 cm⁻¹ (78% Y and 22% S), and adds 0.20. The polar vibrations' mean frequency, weighted by what each adds and taken over inverse squares, is 138 cm⁻¹.", "The lowest optical vibration's kinetic energy is 78% Y and 22% S, and the highest one's 71% S and 28% Ge."]}, "run_times": {"this_property": ["r²SCAN DFPT Γ-point phonons, permittivity and Born charges with their ground state (23 atoms, 36 k-points, further k-points of its own for the field's response): 83 s on 16 vCPUs (AMD EPYC)."]}}